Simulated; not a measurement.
{"formula": "Fe3Ni7Pd2", "space_group": "C2/m", "property": "orbital make-up of the electronic states", "method": {"name": "r²SCAN, with Löwdin's projections of the states", "program": "our DFT code", "known_error": "In our tests on 61 crystals, our DFT code and VASP agreed within 0.05 eV on a centre and 1 point on a share nine times in ten, but another choice of orbitals often changes a share by 10 to 60% of itself, and typically moves a centre by 0.1 eV, or by 0.3 for an early metal's d and 0.7 for a metal's p."}, "notes": ["Our DFT code projects the states on free atoms' orbitals, made orthogonal by Löwdin's method, and our own script averages over energy, so counts and shares are approximate.", "A shell's centre is the mean energy of the middle 80% of its filled states, over all its element's atoms, and its marks are the means around their 10% and 90% points. Its count includes its share of the bonds, so a formally empty shell has one too.", "Energies are from the Fermi level, and states are counted down to −12 eV. A shell may have gaps between its marks, so its centre is a mean and needn't be a level. Weight in a distant band can pull a mark far out, and the centre too.", "Densities of states are of both spins, and are converged to about 5%, except beside narrow peaks and in dips. Those at the Fermi level are averaged over about 0.1 eV, so beside a steep edge they take in its tail.", "The rest of the states lies in shells that aren't named, such as most elements' outer s, or in no orbital, as between the atoms. Most metals' empty p shells aren't projected on, so their neighbours' counts and shares take in part of that weight.", "The remaining notes are on the crystal's structure and ground state.", "r²SCAN puts the magnetic metals Cr, Fe and Co too low in energy beside many of their compounds, so one that has been made can seem unstable, most of all where that element is among its competing phases.", "r²SCAN can give a metal moments that are too large, or that the real one lacks, and can choose the wrong order."], "values": {"filled_shells": {"Fe 3d": {"electrons_per_atom": 6.6, "centre_eV": -3.33, "lower_mark_eV": -5.3, "upper_mark_eV": -1.0}, "Ni 3d": {"electrons_per_atom": 8.8, "centre_eV": -2.12, "lower_mark_eV": -4.1, "upper_mark_eV": -0.7}, "Pd 4d": {"electrons_per_atom": 9.3, "centre_eV": -3.81, "lower_mark_eV": -5.7, "upper_mark_eV": -1.3}}, "states_at_the_fermi_level_per_eV_per_atom": 0.87, "mean_states_per_eV_per_atom_in_ranges_from_the_fermi_level": {"−1.5 to 0 eV": 1.61, "−0.3 to 0 eV": 0.84, "0 to 0.3 eV": 0.86, "0 to 1.5 eV": 0.8}, "shares_at_the_fermi_level_percent": {"Ni 3d": 65, "Fe 3d": 16, "Pd 4d": 7, "the rest": 12}, "states_at_the_fermi_level_per_eV_per_atom_of_its_element": {"Fe 3d": 0.55, "Ni 3d": 0.97, "Pd 4d": 0.34}}, "structure": {"cell": {"a": 13.105, "b": 2.579, "c": 8.33, "beta": 90.27}, "sites": [["Fe", "2a", 0, 0, 0], ["Fe", "4i", 0.2259, 0, 0.2484], ["Ni", "2c", 0, 0, 0.5], ["Ni", "4i", 0.1174, 0, 0.7485], ["Ni", "4i", 0.3314, 0, 0.4941], ["Ni", "4i", 0.3323, 0, 0.0058], ["Pd", "4i", 0.4453, 0, 0.7478]], "relaxed_in": "r²SCAN", "starting_structure": "a calculated one from the Alexandria database"}, "ground_state": {"method": "r²SCAN", "program": "our DFT code", "energy_above_hull_meV_per_atom": 119, "magnetic_order": "ferromagnetic"}, "notes_on_the_results": {"notes": ["Within 1.5 eV of the Fermi level the density of states, per eV and atom and averaged over about 0.1 eV, is highest (2.80) at −1.15 eV. Within 1.5 eV of the Fermi level it is lowest (0.66) at +0.55 eV."]}, "run_times": {"this_property": ["Our DFT code, r²SCAN single point with density of states (12 atoms, 980 k-points, 5,408-point k-mesh for the density of states, spin-polarised): 7.3 min on 16 vCPUs (Intel Xeon)."]}}